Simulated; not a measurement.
{"formula": "FeCoAl2", "space_group": "Pmma", "property": "magnetic ground state among collinear orders", "method": {"name": "r²SCAN", "program": "dft", "known_error": "On metals of V to Ni other than oxides and halides in our tests, it told rightly whether a magnet has a net moment or is an antiferromagnet in 82 of 96, made strong magnets' net moments 14% too large on average, and gave moments to 13 of 22 that have no magnetic order. Its competing phases and elements may have used any of our builds. Put on one zero, their energies agreed within 0.13 meV per atom in nine of ten, but about one magnetic run in fifty ended in another state."}, "notes": ["The moments are spins alone, and a site's is that within a sphere whose radius is about 0.4 of its atom's shortest bond.", "r²SCAN puts the magnetic metals Cr, Fe and Co too low in energy beside many of their compounds, so one that has been made can seem unstable, most of all where that element is among its competing phases.", "Plain r²SCAN's moments in the antiferromagnetic metals that we tested were about right where the measured ones are large, but 1 to 2 μB too high where those are about 2 μB or less. Plain r²SCAN also gives moments, small or large, to many metals that have no magnetic order."], "caution": "Some of these results are doubtful; see the notes after them.", "structure": {"cell": {"a": 4.081, "b": 2.83, "c": 8.173}, "sites": [["Fe", "2e", 0.25, 0, 0.1267], ["Co", "2e", 0.25, 0, 0.6235], ["Al", "2f", 0.25, 0.5, 0.3801], ["Al", "2f", 0.25, 0.5, 0.8696]], "relaxed_in": "r²SCAN", "starting_structure": "a calculated one from the Alexandria database"}, "values": {"magnetic_order": "antiferromagnetic", "kind_of_order_is_decided_in_this_method": true, "net_moment_μB_per_formula_unit": 0.0, "site_moments_μB": {"Fe": [1.92, -1.92], "Co": [0.64, -0.64]}, "list_of_orders": [{"order": "the ground state's order (spins opposed in none of the Fe–Fe pairs at 2.83 Å, none of the Co–Co pairs at 2.83 Å, all at 2.87 Å, all of the Co–Fe pairs at 2.89 Å and all of the Fe–Fe pairs at 2.91 Å)", "energy_meV_per_magnetic_atom": -50}, {"order": "spins opposed in none of the Fe–Fe pairs at 2.83 Å, none of the Co–Co pairs at 2.83 Å, none at 2.87 Å, all of the Co–Fe pairs at 2.89 Å and all of the Fe–Fe pairs at 2.91 Å (0.5 μB on Co)", "energy_meV_per_magnetic_atom": -44}, {"order": "spins opposed in none of the Fe–Fe pairs at 2.83 Å, none of the Co–Co pairs at 2.83 Å, half at 2.87 Å, half of the Co–Fe pairs at 2.89 Å and half of the Fe–Fe pairs at 2.91 Å (0.2 μB on Co)", "energy_meV_per_magnetic_atom": -16.7}, {"order": "Co opposed to Fe (spins opposed in none of the Fe–Fe pairs at 2.83 Å, none of the Co–Co pairs at 2.83 Å, none at 2.87 Å, all of the Co–Fe pairs at 2.89 Å and none of the Fe–Fe pairs at 2.91 Å) (1.1 μB on Fe and 0.5 μB on Co)", "energy_meV_per_magnetic_atom": 0}, {"order": "spins opposed in all of the Fe–Fe pairs at 2.83 Å and all at 2.91 Å (1.5 μB on Fe and 0.1 μB on Co)", "energy_meV_per_magnetic_atom": 15.2}]}, "ground_state": {"method": "r²SCAN", "program": "dft", "energy_above_hull_meV_per_atom": 41}, "notes_on_the_results": {"notes": ["By their coarse meshes of k-points, the list's energies can be several meV off.", "Another structure of this formula, one built by analogy with a form of CoNiAl₂, in space group P4/mmm, lies 26 meV per atom below the crystal.", "Spins are parallel out to 2.83 Å, and opposed in all of the Co–Co pairs at 2.87 Å and in all of the Co–Fe pairs at 2.89 Å. The spins form alternating (100) layers, 2.0 Å apart.", "This is the lowest state found from 24 collinear starts. The list's distances and energies, per Fe or Co atom, are from rougher runs with fewer k-points, on one structure close to the final one. With the two compared states relaxed and with the full k-points, this state lies 38 meV per Fe or Co atom below the state whose large Fe spins are parallel. The list leaves out further states, from −4.7 up.", "In the relaxed state with parallel spins, an ion's moment is under half of its size here, so that difference isn't a coupling of the spins."]}}